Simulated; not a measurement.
{"formula": "LiTlY2Cl8", "space_group": "P2/m", "property": "band gap", "method": {"name": "HSE06, without phonons or spin–orbit coupling, but for the values that name the coupling", "program": "dft", "known_error": "In our tests on 150 semiconductors to which it gave 1 to 4 eV, HSE06 missed the measured gap by 0.3 eV on average, and was up to about 1 eV too narrow in ionic ones."}, "notes": ["HSE06's band edges were sought on its k-mesh, at points where the ground state's bands lie at or near their edges, and where its own levels pointed to a narrower gap. So a place that symmetry doesn't fix is usually taken from those bands, and is only rough.", "The change that spin–orbit coupling makes to the gap is from HSE06 made self-consistent with it.", "In our tests on five halides of Tl or Pb, HSE06's gap with the coupling was 0.4 to 1.0 eV narrower than the measured one.", "Coordinates of k are in the reciprocal axes of the conventional cell."], "values": {"band_gap_eV": 4.0, "gap_type": "indirect", "valence_top_at": "near k = (0.29, 0.5, −0.15)", "conduction_bottom_at": "zone-boundary point k = (0, 0, 0.5)", "least_direct_gap_eV": 4.38, "least_direct_gap_at": "near k = (0.4, 0.25, −0.1)", "band_gap_with_spin_orbit_eV": 3.99, "least_direct_gap_with_spin_orbit_eV": 4.36}, "structure": {"cell": {"a": 6.294, "b": 8.224, "c": 6.511, "beta": 94.92}, "sites": [["Li", "1a", 0, 0, 0], ["Tl", "1b", 0, 0.5, 0], ["Y", "2l", 0.5, 0.2405, 0.5], ["Cl", "2m", 0.2668, 0, 0.6467], ["Cl", "2n", 0.276, 0.5, 0.619], ["Cl", "4o", 0.2566, 0.211, 0.1615]], "relaxed_in": "r²SCAN+rVV10", "starting_structure": "a calculated one from the Alexandria database"}, "ground_state": {"method": "r²SCAN+rVV10", "program": "dft", "energy_above_hull_meV_per_atom": 84, "band_gap_eV": 3.3, "band_gap_with_spin_orbit_eV": 3.28, "magnetic_order": "none"}, "run_times": {"this_property": ["HSE06 single point with band energies, 2 runs (12 atoms): 12 s (12 k-points, bands at 2 k-points) and 17 s (20 k-points, bands at 10 k-points) on 16 vCPUs (Intel Xeon).", "HSE06+SOC single point with band energies (12 atoms, 12 k-points, bands at 2 k-points): 59 s on 16 vCPUs (Intel Xeon).", "Together these used 23 vCPU-minutes."]}}